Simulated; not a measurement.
{"formula": "NaLaNiWO6", "space_group": "P2_1/m", "property": "surface energy and band edges", "of": {"face": "(1 0 0)", "termination": "2 O, with O at 0.89 Å and Na at 1.21 Å beneath it as cut"}, "method": {"name": "r²SCAN+U (U = 2.4 eV on Ni and 3 eV on W) on a slab, with HSE06 for the band edges that are marked so", "program": "dft", "known_error": "Magnets with a gap are untested, and on ten faces of other crystals ionisation energies were on average 0.8 eV too low in r²SCAN and 0.4 eV off in HSE06, and up to 1.7 and 1.1 too low. No slab in those tests had a U."}, "notes": ["The slab was started in the crystal's magnetic order, and no other was tried at the face.", "The band edges are the crystal's own, and leave out the face's states in the gap.", "The moments are sizes, for each element's outermost atoms, however deep those lie. Each is within a sphere whose radius is about 0.4 of its atom's shortest bond, so a change in that bond at the face changes the value by that alone.", "The cut parts a slightly buckled plane of atoms, and a face that ends in the whole plane can have very different values.", "The cut breaks 13.9 La–O (2.37 to 2.98 Å), 9.3 Na–O (2.58 Å) and 9.3 Ni–O (2.05 Å) bonds per nm², besides 4.6 Na–O (3.14 Å) contacts, for the two new faces together.", "With a U, the d or f electrons at a face may have several states, and no other was sought.", "The slab is bare and stoichiometric. A learned potential (PET-OMat) chose its cut and starting positions, from which r²SCAN+U relaxed it, with its middle held. A reconstruction may have been missed.", "The remaining notes are on the crystal's structure and ground state.", "In our tests on oxides of divalent Mn or Ni, the gap in r²SCAN with a U was mostly too narrow, by up to 1.8 eV.", "With spin–orbit coupling a gap in r²SCAN+U is usually too narrow, so it needn't be nearer the real one than the gap without.", "r²SCAN+U can choose the wrong magnetic order, or give one to a crystal that really has none."], "caution": "The crystal's structure or ground state is in some doubt; see the notes after the results.", "structure": {"cell": {"a": 5.529, "b": 5.503, "c": 7.837, "beta": 90.24}, "sites": [["Na", "2e", 0.2344, 0.25, 0.5], ["La", "2e", 0.2513, 0.25, -0.0014], ["Ni", "2e", 0.7476, 0.25, 0.7471], ["W", "2e", 0.7503, 0.25, 0.2707], ["O", "2e", 0.6661, 0.25, 0.4933], ["O", "2e", 0.8235, 0.25, 0.0069], ["O", "4f", 0.0148, 0.5058, 0.7192], ["O", "4f", 0.4914, 0.51, 0.7998]], "relaxed_in": "r²SCAN+U (U = 2.4 eV on Ni and 3 eV on W)", "starting_structure": "a calculated one from the Open Quantum Materials Database", "slab": {"atoms": 120, "thickness_A": 16.6, "surface_cell": {"a": 5.5, "b": 15.67, "gamma": 90.0}}}, "values": {"surface_energy_J_per_m2": 1.21, "ionisation_energy_eV": 6.45, "electron_affinity_eV": 2.79, "ionisation_energy_hse06_eV": 7.07, "electron_affinity_hse06_eV": 2.56, "gap_at_face_eV": 2.5, "filled_surface_states_above_valence_top_eV": 0.28, "empty_surface_states_below_conduction_bottom_eV": 0.87, "tensile_surface_stress_averaged_over_directions_N_per_m": 0.3, "outer_atoms_move_out_from_slab_middle_A": {"O": -0.06}, "moment_within_spheres_of_topmost_atoms_μB": {"Ni": 1.59}, "their_moment_within_spheres_in_the_crystal_μB": {"Ni": 1.71}}, "ground_state": {"method": "r²SCAN+U", "program": "dft", "energy_above_hull_meV_per_atom": 0, "magnetic_order": "antiferromagnetic"}, "notes_on_the_results": {"notes": ["The values leave out spin–orbit coupling, which takes the crystal's gap from 3.65 to 3.54 eV, and can move both band edges.", "Another cut of this face gives 1.2 J/m².", "The remaining notes are on the crystal's structure and ground state.", "The ground state's band edges weren't searched for again with spin–orbit coupling, so its gap with that may be too wide."]}, "run_times": {"this_property": ["The learned potential PET-OMat, first guess at the structure, which DFT may not use (40 atoms): 8 s on 4 vCPUs (Intel Xeon).", "The learned potential PET-OMat, screening and relaxations of candidate slabs, 4 runs: from 5.0 min (at most 96 atoms, 1 face) to 16 min (at most 200 atoms, 9 faces) on 16 vCPUs (AMD EPYC), summing to 32 min.", "r²SCAN+U relaxation in a fixed cell, 8 runs (spin-polarised, cell with vacuum): from 89 s (80 atoms, 6 k-points, 6 steps) to 5.0 min (120 atoms, 6 k-points, 8 steps) on 16 vCPUs (AMD EPYC), summing to 21 min.", "r²SCAN+U single point, 15 runs (spin-polarised): from 18 s (40 atoms, 45 k-points) to 2.6 min (120 atoms, 8 k-points, cell with vacuum) on 16 vCPUs (AMD EPYC), summing to 19 min.", "r²SCAN+U single point with band energies, 6 runs (spin-polarised): from 12 s (40 atoms, 12 k-points, bands at 1 k-point) to 5.8 min (120 atoms, 8 k-points, bands at 18 k-points, cell with vacuum) on 16 vCPUs (AMD EPYC), summing to 21 min.", "HSE06 single point with band energies (40 atoms, 12 k-points, bands at 3 k-points, spin-polarised): 50 s on 16 vCPUs (AMD EPYC).", "HSE06 single point, 4 runs (80 atoms, spin-polarised, cell with vacuum): from 5.5 min (3 k-points) to 14 min (6 k-points) on 16 vCPUs (AMD EPYC), summing to 33 min.", "Together these used 34 vCPU-hours.", "These runs were for 4 cuts of its faces together."]}}